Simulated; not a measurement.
{"formula": "SrCaPd2Sn4", "space_group": "Amm2", "property": "plasma frequency and Fermi velocity", "method": {"name": "r²SCAN", "program": "The DFT code and BoltzTraP2 26.3.1", "known_error": "In our tests on 28 metals, its plasma frequencies missed the measured ones by 13% in the median and were mostly too high, most of all in the magnets Fe and FeSn, at 1.7 and 2.6 times the measured."}, "notes": ["BoltzTraP2 interpolated the bands from 1225 irreducible k-points. The sums over the Fermi surface are at 300 K, without spin–orbit coupling. The plasma frequency is Drude's, unscreened. All electrons are taken to have one mean free path λ, which isn't calculated. Correlations that make electrons heavier are left out."], "values": {"plasma_frequency_eV": 4.49, "rms_fermi_velocity_1e5_m_per_s": 7.6, "resistivity_times_mean_free_path_1e-16_ohm_m2": 19.4, "lowest_plasma_frequency_eV": 4.45, "highest_plasma_frequency_eV": 4.52, "resistivity_times_mean_free_path_along_best_axis_1e-16_ohm_m2": 17.5, "resistivity_times_mean_free_path_along_worst_axis_1e-16_ohm_m2": 20.8}, "structure": {"cell": {"a": 7.526, "b": 4.461, "c": 11.567}, "sites": [["Sr", "2a", 0, 0, 0], ["Ca", "2b", 0.5, 0, 0.1305], ["Pd", "2a", 0, 0, 0.2721], ["Pd", "2b", 0.5, 0, 0.8593], ["Sn", "4c", 0.2052, 0, 0.7108], ["Sn", "4c", 0.3002, 0, 0.4163]], "relaxed_in": "r²SCAN", "starting_structure": "a calculated one from the Open Quantum Materials Database"}, "ground_state": {"method": "r²SCAN", "program": "dft", "energy_above_hull_meV_per_atom": 12, "magnetic_order": "none"}, "notes_on_the_results": {"notes": ["The plasma frequency is 4.52 eV along a, 4.51 along b and 4.45 along c, with a root mean square of 4.49. On their own k-mesh, these sums have 0.32 states per eV and atom at the Fermi level.", "The resistivity times λ is 17.5 × 10⁻¹⁶ Ω m² along a, 20.1 along b and 20.8 along c, with a harmonic mean of 19.4."]}, "run_times": {"this_property": ["r²SCAN single point with band energies (8 atoms, 240 k-points, bands at 83 k-points): 40 s on 4 vCPUs (AMD EPYC).", "r²SCAN single point with band energies, 6 runs (8 atoms, 240 k-points): from 21 s (bands at 192 k-points) to 63 s (bands at 1,225 k-points) on 16 vCPUs (AMD EPYC), summing to 3.0 min.", "BoltzTraP2, band interpolation and Boltzmann transport, 4 runs (8 atoms, 5 bands): from 12 s (83 irreducible k-points) to 18 s (1,225 irreducible k-points) on 4 vCPUs (AMD EPYC), summing to 64 s.", "Together these used 55 vCPU-minutes."]}}